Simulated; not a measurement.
{"material": "amorphous SiO₂/largely crystalline HfO₂ with an oxide layer of 75% Sm and 25% Zr", "family": "dipole layers between amorphous silica and largely crystalline hafnia", "design": {"dopant": "Zr", "codopant": "Sm", "share": 75}, "added_cations_1e14_per_cm2": {"Sm": 5.44, "Zr": 1.81}, "method": "Learned potentials made this structure. NEP89 quenched the two films, and PET-MAD relaxed them, and then, with every mass set to 25 u, melted the middle of the stack at 5000 K, held it at 3200 K for 4.5 ps, cooled it to 1400 K in 9 ps and then to 100 K, and relaxed it. r²SCAN in our DFT code at 500 eV (PAW, Γ point, dipole correction) then relaxed it for up to 12 steps, towards 0.12 eV/Å. Atoms tagged 0 stayed where the potentials put them, and those tagged 2 moved as one body. The undoped stacks' and crystalline oxides' values were calculated beforehand in our DFT code, with the same PAW files. A threshold shift is the vacuum step of a blank, which is the same stack with a layer of HfO₂, less this stack's. The learned potential is poor for open 4f shells, so it melted Y in place of Sm, and only the DFT relaxation tells the two apart. There Sm is trivalent, with its 4f electrons held in the core, so their levels are left out of the gap.", "check_against_measurements": "This method missed its check: for six elements, differences between mean shifts were 0.32 V off, where 0.25 was allowed and predicting no change gives 0.44. That supports a large change's direction, and not its size. The other quantities are unchecked. No measured shift was compared for Sm. No measured shift was compared for Zr.", "limits": "There is no silicon channel, gate metal or fixed charge, and the layer was put at the interface by hand. The potentials have no explicit long-range electrostatics. PET-MAD's energies favour large dipoles more than r²SCAN's do, so it probably exaggerates differences between layers. The slab's free faces can set its gap. The melt's height is fixed by an assumed volume for each oxide, which the added thickness mostly repeats.", "note": "This is one small glass. Its step scatters from glass to glass by 0.6 to 1.2 V, depending on the layer, so only the mean of many is a prediction. A state's shares are as our DFT code divides it among the atoms, and another division would give other shares.", "caution": "Some of these results are doubtful; see the notes after them.", "zero_of_the_shifts": "The blank only adds HfO₂ to HfO₂, which should shift nothing, yet its vacuum step lies 0.26 ± 0.05 V from that of the stack with no layer, for an unknown cause. So the zero of these shifts is unsure by about that much, and those from the blank were mostly more negative than the measured ones.", "threshold_shift_of_all_cells_V": {"mean": -0.406, "standard_error": 0.067, "cells": 128, "mean_from_the_stack_with_no_layer": -0.142}, "r2SCAN": {"vacuum_step_hafnia_less_silica_eV": -2.394, "slab_gap_eV": 3.486, "highest_filled_state_shares": {"Si": 0.03, "O": 0.94, "Hf": 0.0, "Sm": 0.02, "Zr": 0.0}, "lowest_empty_state_shares": {"Si": 0.0, "O": 0.41, "Hf": 0.22, "Sm": 0.01, "Zr": 0.36}, "threshold_shift_V": 0.477, "largest_force_left_eV_per_angstrom": 0.075, "dopants": {"Sm": {"effective_coordination_number": 5.08, "oxygen_bond_angstrom": 2.3, "share_of_its_oxygens_on_Si": 0.48, "share_of_its_oxygens_on_Hf": 0.59}, "Zr": {"effective_coordination_number": 4.99, "oxygen_bond_angstrom": 2.071, "share_of_its_oxygens_on_Si": 0.0, "share_of_its_oxygens_on_Hf": 0.82}}, "Si_O_Si_bridges": 42, "oxygens_on_one_Si": 12, "O_O_bonds": 0}, "structure_from_the_learned_potentials": {"cell_angstrom": [10.5, 10.5, 29.0], "elements": "Si Si O O Si O Si O O O O O Si O O O Si O O O O Si O O Si O O O O O Si O O O O O O Si O O Si O O O Si O O O O O O Si O Si O O O Si O Si Si O Si Si Si Si Si O Si O Si O O O O Hf O Hf O O Hf O O Hf Hf Hf O Hf Hf O Hf O O O O O O O O Hf Hf O O O Hf Hf O Hf O O O O O Hf O O Hf Hf O O O Hf O O O O O Hf O O O Hf Hf O O O O Hf Hf Hf O O O O O O O O O O O Sm O O Zr Sm O Sm Sm O Sm O Sm O Zr", "tags": "111011001010100101001111001110011000111011100111001000000111101000000110222122221111121121111222212122212212221121122211112111211122212211212121111111111111111111111", "positions_angstrom": [[8.515, 7.199, 11.389], [0.004, 2.846, 11.621], [9.327, 7.457, 9.972], [8.092, 8.083, 7.587], [0.072, 2.426, 8.865], [6.364, 10.385, 12.43], [3.524, 4.917, 7.612], [3.116, 3.634, 6.668], [0.246, 9.653, 11.051], [4.098, 6.416, 5.12], [3.913, 2.911, 11.42], [0.769, 2.7, 5.691], [0.519, 8.567, 12.216], [2.774, 8.664, 6.09], [2.64, 6.227, 7.253], [7.519, 2.086, 9.577], [5.498, 5.743, 5.753], [10.026, 3.455, 10.115], [1.29, 6.825, 5.165], [4.812, 10.078, 5.684], [5.567, 9.775, 9.975], [4.167, 4.383, 10.765], [9.583, 7.804, 12.526], [3.288, 0.51, 10.546], [6.309, 0.128, 5.879], [5.06, 5.32, 7.259], [1.578, 7.355, 11.94], [3.282, 5.42, 11.654], [3.618, 4.554, 9.216], [6.863, 2.955, 7.322], [2.055, 2.389, 6.647], [5.03, 1.692, 8.928], [8.168, 5.639, 11.716], [10.346, 6.828, 7.506], [1.585, 2.335, 8.206], [8.13, 5.674, 8.6], [1.44, 4.969, 16.621], [9.63, 0.277, 10.661], [2.492, 1.26, 12.985], [6.619, 6.899, 5.696], [2.24, 0.019, 13.987], [10.159, 0.924, 9.266], [7.096, 8.015, 11.395], [3.594, 10.123, 8.119], [2.75, 7.057, 5.859], [10.412, 3.822, 12.869], [3.746, 9.905, 14.261], [8.192, 10.109, 10.499], [6.418, 1.572, 5.119], [9.166, 7.465, 5.265], [9.632, 1.472, 11.797], [3.431, 10.082, 6.513], [10.021, 4.987, 5.754], [7.791, 7.989, 5.979], [2.642, 0.963, 6.149], [6.151, 4.342, 5.145], [6.517, 0.387, 7.464], [2.753, 6.522, 12.692], [1.176, 9.401, 13.43], [4.401, 0.255, 9.389], [2.827, 1.732, 11.485], [9.66, 3.036, 7.674], [4.867, 7.42, 14.464], [9.029, 7.041, 8.426], [10.364, 6.546, 5.895], [6.956, 3.012, 5.689], [6.589, 1.735, 8.349], [8.534, 3.008, 5.292], [9.867, 3.431, 6.1], [7.951, 0.437, 15.509], [6.758, 9.614, 11.1], [7.341, 9.453, 5.426], [5.968, 7.361, 23.875], [8.361, 9.11, 21.867], [3.161, 0.36, 23.822], [5.487, 0.381, 18.433], [5.639, 2.111, 22.064], [9.778, 0.357, 22.353], [5.968, 0.361, 23.875], [3.111, 9.112, 21.865], [7.791, 7.156, 15.789], [6.253, 8.274, 14.747], [9.486, 3.786, 20.234], [2.779, 2.19, 19.727], [0.28, 3.766, 17.872], [7.112, 9.11, 23.452], [1.441, 9.262, 18.025], [8.082, 2.241, 19.689], [4.526, 7.361, 22.348], [4.191, 3.899, 20.178], [2.798, 9.105, 19.792], [9.373, 2.031, 18.126], [7.003, 0.491, 19.897], [5.639, 5.61, 22.062], [3.11, 2.112, 21.866], [0.719, 0.357, 23.878], [3.11, 5.614, 21.866], [9.766, 3.533, 16.059], [8.409, 3.862, 23.827], [8.355, 5.568, 19.791], [1.864, 5.608, 23.453], [5.968, 3.862, 23.876], [0.389, 9.109, 22.065], [5.062, 0.213, 16.496], [7.113, 5.61, 23.453], [1.864, 2.108, 23.453], [3.887, 7.513, 15.801], [7.113, 2.11, 23.453], [0.718, 3.859, 23.881], [3.159, 3.86, 23.821], [7.005, 7.208, 19.892], [3.994, 7.52, 13.096], [8.36, 2.112, 21.868], [5.535, 7.431, 18.539], [4.254, 7.349, 20.243], [3.16, 7.361, 23.824], [9.776, 7.358, 22.353], [4.527, 3.862, 22.349], [4.236, 0.249, 20.211], [9.678, 7.345, 16.351], [7.065, 4.078, 19.448], [2.966, 5.616, 19.787], [0.388, 5.608, 22.066], [5.752, 4.584, 11.078], [9.78, 5.565, 18.349], [9.518, 7.478, 20.118], [0.388, 2.109, 22.068], [3.287, 5.453, 15.945], [4.14, 1.972, 18.358], [9.508, 0.412, 20.231], [0.72, 7.358, 23.878], [1.865, 9.107, 23.452], [9.776, 3.858, 22.354], [1.392, 2.021, 18.132], [8.409, 7.361, 23.827], [8.41, 0.359, 23.825], [6.793, 2.065, 17.818], [8.042, 9.176, 19.766], [4.528, 0.362, 22.35], [0.24, 0.407, 18.607], [5.638, 9.111, 22.062], [8.255, 5.721, 14.597], [8.36, 5.613, 21.868], [4.074, 5.832, 18.054], [6.97, 2.943, 14.638], [4.147, 9.03, 18.323], [1.445, 2.404, 11.008], [9.386, 9.298, 18.258], [5.281, 5.839, 14.529], [1.724, 4.094, 19.43], [1.701, 0.376, 15.46], [5.291, 3.775, 18.027], [1.729, 7.214, 19.466], [2.198, 5.8, 14.091], [0.014, 7.585, 18.235], [5.994, 0.14, 14.476], [6.66, 9.096, 18.227], [7.719, 4.215, 9.933], [6.704, 4.698, 13.343], [6.778, 6.362, 17.273], [10.452, 5.063, 14.649], [4.273, 3.881, 16.152], [3.184, 9.635, 16.39], [1.694, 0.358, 20.027], [8.077, 2.208, 16.107]]}, "structure_after_r2SCAN": {"cell_angstrom": [10.5, 10.5, 29.0], "elements": "Si Si O O Si O Si O O O O O Si O O O Si O O O O Si O O Si O O O O O Si O O O O O O Si O O Si O O O Si O O O O O O Si O Si O O O Si O Si Si O Si Si Si Si Si O Si O Si O O O O Hf O Hf O O Hf O O Hf Hf Hf O Hf Hf O Hf O O O O O O O O Hf Hf O O O Hf Hf O Hf O O O O O Hf O O Hf Hf O O O Hf O O O O O Hf O O O Hf Hf O O O O Hf Hf Hf O O O O O O O O O O O Sm O O Zr Sm O Sm Sm O Sm O Sm O Zr", "tags": "111011001010100101001111001110011000111011100111001000000111101000000110222122221111121121111222212122212212221121122211112111211122212211212121111111111111111111111", "positions_angstrom": [[8.538, 7.171, 11.39], [0.041, 2.754, 11.559], [9.345, 7.422, 9.979], [8.092, 8.083, 7.587], [0.078, 2.395, 8.828], [6.409, 10.428, 12.26], [3.524, 4.917, 7.612], [3.116, 3.634, 6.668], [0.269, 9.598, 10.928], [4.098, 6.416, 5.12], [3.934, 2.917, 11.412], [0.769, 2.7, 5.691], [0.534, 8.556, 12.119], [2.774, 8.664, 6.09], [2.64, 6.227, 7.253], [7.545, 1.981, 9.572], [5.498, 5.743, 5.753], [10.049, 3.396, 10.09], [1.29, 6.825, 5.165], [4.812, 10.078, 5.684], [5.589, 9.683, 9.883], [4.165, 4.38, 10.725], [9.618, 7.789, 12.517], [3.369, 0.47, 10.582], [6.309, 0.128, 5.879], [5.06, 5.32, 7.259], [1.587, 7.356, 11.809], [3.294, 5.417, 11.613], [3.599, 4.523, 9.2], [6.863, 2.955, 7.322], [2.055, 2.389, 6.647], [5.043, 1.678, 8.954], [8.21, 5.621, 11.759], [10.346, 6.828, 7.506], [1.585, 2.335, 8.206], [8.13, 5.674, 8.6], [1.406, 5.015, 16.52], [9.644, 0.214, 10.554], [2.434, 1.356, 12.93], [6.619, 6.899, 5.696], [2.183, 0.083, 13.877], [10.163, 0.883, 9.176], [7.121, 7.988, 11.393], [3.594, 10.123, 8.119], [2.75, 7.057, 5.859], [10.42, 3.728, 12.798], [3.706, 10.004, 14.129], [8.228, 10.015, 10.377], [6.418, 1.572, 5.119], [9.166, 7.465, 5.265], [9.675, 1.377, 11.728], [3.431, 10.082, 6.513], [10.021, 4.987, 5.754], [7.791, 7.989, 5.979], [2.642, 0.963, 6.149], [6.151, 4.342, 5.145], [6.517, 0.387, 7.464], [2.763, 6.564, 12.585], [1.188, 9.408, 13.319], [4.434, 0.217, 9.374], [2.855, 1.73, 11.427], [9.66, 3.036, 7.674], [4.846, 7.459, 14.35], [9.029, 7.041, 8.426], [10.364, 6.546, 5.895], [6.956, 3.012, 5.689], [6.589, 1.735, 8.349], [8.534, 3.008, 5.292], [9.867, 3.431, 6.1], [8.063, 0.322, 15.44], [6.791, 9.562, 10.991], [7.341, 9.453, 5.426], [5.907, 7.314, 23.747], [8.299, 9.063, 21.74], [3.099, 0.313, 23.694], [5.486, 0.321, 18.353], [5.578, 2.064, 21.936], [9.716, 0.31, 22.225], [5.906, 0.314, 23.747], [3.05, 9.065, 21.737], [7.749, 7.216, 15.689], [6.234, 8.286, 14.631], [9.458, 3.733, 20.121], [2.764, 2.139, 19.591], [0.289, 3.734, 17.717], [7.05, 9.063, 23.324], [1.413, 9.203, 17.934], [8.07, 2.174, 19.567], [4.465, 7.314, 22.22], [4.16, 3.847, 20.044], [2.759, 9.046, 19.672], [9.376, 1.98, 18.001], [6.989, 0.416, 19.814], [5.578, 5.563, 21.935], [3.049, 2.065, 21.738], [0.657, 0.31, 23.75], [3.049, 5.567, 21.738], [9.766, 3.484, 15.933], [8.347, 3.815, 23.699], [8.329, 5.5, 19.664], [1.802, 5.561, 23.325], [5.906, 3.815, 23.749], [0.327, 9.062, 21.937], [5.107, 0.184, 16.422], [7.052, 5.563, 23.325], [1.802, 2.062, 23.325], [3.862, 7.551, 15.683], [7.051, 2.063, 23.325], [0.657, 3.812, 23.753], [3.097, 3.814, 23.693], [6.973, 7.144, 19.761], [3.99, 7.581, 12.973], [8.299, 2.065, 21.741], [5.505, 7.389, 18.415], [4.222, 7.287, 20.119], [3.099, 7.314, 23.696], [9.714, 7.311, 22.225], [4.466, 3.815, 22.221], [4.192, 0.225, 20.104], [9.665, 7.312, 16.223], [7.06, 4.014, 19.325], [2.949, 5.559, 19.651], [0.327, 5.562, 21.938], [5.74, 4.596, 11.035], [9.746, 5.498, 18.219], [9.486, 7.412, 19.995], [0.326, 2.062, 21.94], [3.258, 5.484, 15.796], [4.111, 1.896, 18.213], [9.483, 0.373, 20.103], [0.658, 7.312, 23.75], [1.803, 9.06, 23.324], [9.714, 3.811, 22.226], [1.383, 1.968, 18.005], [8.348, 7.314, 23.7], [8.348, 0.312, 23.698], [6.829, 1.957, 17.735], [8.024, 9.104, 19.636], [4.466, 0.315, 22.222], [0.227, 0.354, 18.486], [5.577, 9.064, 21.934], [8.137, 5.729, 14.56], [8.299, 5.566, 21.74], [4.034, 5.811, 17.895], [6.872, 2.72, 14.636], [4.147, 8.998, 18.25], [1.475, 2.356, 10.896], [9.375, 9.229, 18.147], [5.177, 5.854, 14.43], [1.709, 4.046, 19.289], [1.596, 0.451, 15.324], [5.298, 3.724, 17.793], [1.702, 7.15, 19.348], [2.182, 5.878, 13.982], [-0.002, 7.511, 18.105], [6.008, 0.334, 14.324], [6.656, 9.038, 18.101], [7.757, 4.161, 9.924], [6.606, 4.594, 13.294], [6.735, 6.341, 17.13], [10.406, 5.134, 14.511], [4.152, 3.85, 15.917], [3.137, 9.691, 16.285], [1.666, 0.31, 19.907], [8.163, 2.08, 16.044]]}, "notes_on_the_results": {"known_limit": "Where our DFT code holds a lanthanide's 4f shell in the core, it uses pslibrary's PAW files with an added f projector. That projector was set by agreement with VASP, so a repeat in VASP isn't wholly independent. "}, "run_times": ["melt and quench of 2 cells with the learned potential PET-MAD, 64 runs (165 atoms): 2,221 to 6,675 s each on 4 vCPUs (AMD EPYC, Intel Xeon).", "r²SCAN relaxation in our DFT code, 128 runs (165 atoms): 161 to 1,222 s each on 16 vCPUs (AMD EPYC, Intel Xeon).", "HSE06 single point in our DFT code, 4 runs (165 atoms): 526 to 1,057 s each on 16 vCPUs (AMD EPYC, Intel Xeon)."]}